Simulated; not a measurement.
{"formula": "CaLa4Te5", "space_group": "I4/mmm", "property": "optical response and colour of a metal", "method": {"name": "r²SCAN+rVV10", "program": "dft", "known_error": "In our tests on 21 metals, its reflectance near 633 nm missed the measured one by 4 percentage points in the median, but by 19 to 28 in copper, TiN and AuAl₂, and in an earlier test by 38 in VN."}, "notes": ["The spectrum is that of independent particles, without local fields or spin–orbit coupling. The free electrons' damping isn't calculated, but taken as 0.1 eV. The transitions between bands are smeared by 0.1 eV, and their lifetimes, which would smooth peaks and dips, are left out.", "A reflectance is a flat surface's at normal incidence, and the colour is that of its mirror reflection in daylight. They and ε are means over polarisations. The film is free-standing and has that mean ε, and the sunlight is AM1.5G. The sphere is far smaller than the wavelength, and a value for a range is a mean over photon energy. The dip is the lowest clear local minimum from 390 to 750 nm, and its place is only rough.", "r²SCAN+rVV10 misplaces the f levels of La, so the transitions from or to them are unreliable.", "The lowest plasmon is taken as the first energy at which ε₁ rises through zero with an ε₂ under 2, or under 5 if that zero is sharp. The strongest peak of energy loss can lie far higher. Over 8 eV ε₁ often grazes zero, so the plasmon can be many eV wide, and another zero could have counted. Its energy hasn't been tested against measurement."], "structure": {"cell": {"a": 4.549, "c": 32.275}, "sites": [["Ca", "2a", 0, 0, 0], ["La", "4e", 0, 0, 0.1985], ["La", "4e", 0, 0, 0.3986], ["Te", "2b", 0, 0, 0.5], ["Te", "4e", 0, 0, 0.0972], ["Te", "4e", 0, 0, 0.2989]], "relaxed_in": "r²SCAN+rVV10", "starting_structure": "a calculated one from the Alexandria database"}, "values": {"unscreened_plasma_energy_of_free_electrons_eV": 3.95, "least_unscreened_plasma_energy_over_polarisations_eV": 2.8, "polarisation_of_plasmon_and_onset": "across c", "lowest_plasmon_eV": 10.4, "interband_onset_eV": null, "reflectance_percent": {"450 nm": 15, "550 nm": 14, "633 nm": 20, "650 nm": 20}, "permittivity_at_633_nm": {"ε1": 1.3, "ε2": 3.4}, "dip_in_reflectance": {"wavelength_nm": 510, "reflectance_percent": 12}, "interband_ε2": {"0.5 eV": 29, "0.75 eV": 8.6, "1 eV": 4.1, "1.25 eV": 2.3, "1.5 eV": 2.5, "2 eV": 3.2, "3 eV": 1.8, "5 eV": 9.2}, "colour_CIELAB": {"L*": 46, "a*": 12, "b*": 1, "C*": 12}, "sunlight_absorbed_by_an_opaque_piece_percent": 57, "daylight_through_a_10_nm_film_percent": 75, "width_of_hyperbolic_range_eV": 0.0, "absorption_of_a_small_sphere_in_water_um2_per_um3": {"400 to 700 nm": 14, "700 to 1350 nm": 25}, "mean_interband_ε2_from_800_to_2500_nm": 6.9}, "ground_state": {"method": "r²SCAN+rVV10", "program": "dft", "energy_above_hull_meV_per_atom": 14, "magnetic_order": "none"}, "notes_on_the_results": {"notes": ["The free electrons' plasma energy is 3.95 eV (4.4 across c and 2.8 along c). The plasmon is given for light polarised across c, where the crystal conducts best. That polarisation's ε₁ first rises through zero at 1.71 eV, but with an ε₂ of 3.0 that is too damped to count as a plasmon. With such a loss a zero counts only if its width is under a fifth of its energy, and this one's width is 0.64 eV. The lowest zero that is sharp, or has little loss, is the plasmon at 10.40 eV.", "Up to 8 eV, the mean ε₂ of the transitions between bands has local peaks of 3.2 at 2.0 eV and 9.9 at 4.8 eV. For light polarised across c, the ε₂ of the transitions between bands is already over 1 at 0.3 eV, the lowest energy that is looked at, so no onset is given. A clear window, in which it stays under 1 just above the plasmon, is looked for only where the plasmon lies under 5 eV.", "At 633 nm, depending on the polarisation, it reflects 22% across c and 16% along c, a contrast of 6 points.", "Between 0.5 and 5 eV, a small sphere of it in water absorbs with its most prominent peak at 1.43 eV, where its cross-section for each volume is 50 μm² per μm³ and ε is −3.2 + 3.0i. The sphere's plasmon needs ε₁ near −3.5 and a small ε₂.", "From 6.34 eV to 6.77 eV, ε₁ is negative for one polarisation and positive for another, and that is the widest of several such stretches. But to count as hyperbolic it has to be larger in size than ε₂ in both, and no such range is 0.05 eV wide. Within that stretch it comes nearest at 6.60 eV, where ε is −1.2 + 8.0i across c and 0.75 + 6.8i along c."]}, "run_times": {"this_property": ["r²SCAN+rVV10 single point with independent-particle optics (10 atoms, 200 k-points, 142 empty bands, k·p interpolation between the k-points): 82 min on 4 vCPUs (AMD EPYC)."]}}